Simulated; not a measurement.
{"formula": "In2Sn2S5", "space_group": "C2/m", "property": "spin–orbit splittings at the band edges", "method": {"name": "r²SCAN with spin–orbit coupling", "program": "dft", "known_error": "In our tests on 11 semiconductors with no atom heavier than tellurium, r²SCAN's split-off energies were typically 5% under the measured ones (in Carrier and Wei, arXiv:cond-mat/0403409), while its gaps are usually too narrow, and its spin splittings have had only one test against measurement (Sakano et al., arXiv:1205.3005)."}, "notes": ["The bands, and so the gap, were made self-consistent with spin–orbit coupling, with no atom moved.", "The crystal has an inversion, which with time reversal keeps every level twofold, so no band's spins are split.", "Coordinates of k are in the reciprocal axes of the conventional cell."], "caution": "The crystal's structure or ground state is in some doubt; see the notes after the results.", "values": {"r²SCAN_gap_without_the_coupling_eV": 0.32, "r²SCAN_gap_with_the_coupling_eV": 0.31, "valence_top_at": "Γ", "conduction_bottom_at": "zone-boundary point k = (1, 0, 0)", "valence_spin_splitting_meV": 0, "valence_spin_splitting_coefficient_α_eV_Å": 0, "conduction_spin_splitting_meV": 0, "conduction_spin_splitting_coefficient_α_eV_Å": 0}, "structure": {"cell": {"a": 17.061, "b": 4.065, "c": 6.538, "beta": 96.12}, "sites": [["In", "4i", 0.1412, 0, 0.8843], ["Sn", "4i", 0.441, 0, 0.672], ["S", "2a", 0, 0, 0], ["S", "4i", 0.1431, 0, 0.516], ["S", "4i", 0.3213, 0, 0.9053]], "relaxed_in": "r²SCAN+rVV10", "starting_structure": "a calculated one from the Alexandria database"}, "ground_state": {"method": "r²SCAN+rVV10", "program": "dft", "energy_above_hull_meV_per_atom": 85, "magnetic_order": "none"}, "notes_on_the_results": {"notes": ["Without the coupling, neither edge is a threefold level that lies clear of the other bands, so no split-off energy is given.", "The remaining notes are on the crystal's structure and ground state.", "In r²SCAN+rVV10, a gap as narrow as this crystal's is often half the real one, or less."]}, "run_times": {"this_property": ["r²SCAN single point, 2 runs (9 atoms): 7 s (48 k-points) and 18 s (200 k-points) on 4 vCPUs (AMD EPYC).", "r²SCAN single point with band energies (9 atoms, 135 k-points, bands at 172 k-points): 6 s on 16 vCPUs (AMD EPYC).", "r²SCAN single point with band energies (9 atoms, 135 k-points, bands at 10 k-points): 9 s on 4 vCPUs (AMD EPYC).", "r²SCAN+SOC single point with band energies (9 atoms, 80 k-points, with a search for the band edges over many further k-points): 12 s on 16 vCPUs (AMD EPYC).", "Together these used 7.1 vCPU-minutes."]}}